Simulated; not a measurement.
{"formula": "PdAu3F9", "space_group": "Cc", "property": "orbital make-up of the electronic states", "method": {"name": "r²SCAN, with Löwdin's projections of the states", "program": "our DFT code", "known_error": "In our tests on 61 crystals, our DFT code and VASP agreed within 0.05 eV on a centre and 1 point on a share nine times in ten, but another choice of orbitals often changes a share by 10 to 60% of itself, and typically moves a centre by 0.1 eV, or by 0.3 for an early metal's d and 0.7 for a metal's p."}, "notes": ["Our DFT code projects the states on free atoms' orbitals, made orthogonal by Löwdin's method, and our own script averages over energy, so counts and shares are approximate.", "A shell's centre is the mean energy of the middle 80% of its filled states, over all its element's atoms, and its marks are the means around their 10% and 90% points. Its count includes its share of the bonds, so a formally empty shell has one too.", "What a shell has below the lowest energy that is counted, as in the 2s bands of N, O and F, is left out, so its count can be short.", "Energies are from the Fermi level, and states are counted down to −12 eV. A shell may have gaps between its marks, so its centre is a mean and needn't be a level. Weight in a distant band can pull a mark far out, and the centre too.", "Densities of states are of both spins, and are converged to about 5%, except beside narrow peaks and in dips. Those at the Fermi level are averaged over about 0.1 eV, so beside a steep edge they take in its tail.", "The rest of the states lies in shells that aren't named, such as most elements' outer s, or in no orbital, as between the atoms. Most metals' empty p shells aren't projected on, so their neighbours' counts and shares take in part of that weight.", "These states are calculated without spin–orbit coupling, which would split Au 5d."], "caution": "The crystal's structure or ground state is in some doubt; see the notes after the results.", "structure": {"cell": {"a": 14.232, "b": 7.771, "c": 9.27, "beta": 127.73}, "sites": [["Pd", "4a", 0, 0.1563, 0], ["Au", "4a", -0.0087, 0.3827, 0.6429], ["Au", "4a", 0.2341, 0.1292, 0.6316], ["Au", "4a", 0.3096, 0.4312, 0.6626], ["F", "4a", 0.0542, 0.1217, 0.2419], ["F", "4a", 0.0261, 0.4048, 0.0409], ["F", "4a", 0.1432, 0.2342, 0.709], ["F", "4a", 0.1634, 0.1231, 0.0832], ["F", "4a", 0.1663, 0.4694, 0.4197], ["F", "4a", 0.3417, 0.316, 0.414], ["F", "4a", 0.3381, 0.023, 0.5801], ["F", "4a", 0.4543, 0.4033, 0.9245], ["F", "4a", 0.4337, 0.3171, 0.2375]], "relaxed_in": "r²SCAN", "starting_structure": "a calculated one from the Alexandria database"}, "values": {"filled_shells": {"Pd 4d": {"electrons_per_atom": 7.7, "centre_eV": -4.22, "lower_mark_eV": -7.2, "upper_mark_eV": -1.4}, "Au 5d": {"electrons_per_atom": 9.2, "centre_eV": -2.83, "lower_mark_eV": -6.0, "upper_mark_eV": -1.2}, "F 2p": {"electrons_per_atom": 5.5, "centre_eV": -4.35, "lower_mark_eV": -6.9, "upper_mark_eV": -1.7}}, "states_at_the_fermi_level_per_eV_per_atom": 0.072, "mean_states_per_eV_per_atom_in_ranges_from_the_fermi_level": {"−1.5 to 0 eV": 0.51, "−0.3 to 0 eV": 0.28, "0 to 0.3 eV": 0.094, "0 to 1.5 eV": 0.31}, "shares_at_the_fermi_level_percent": {"Au 5d": 46, "F 2p": 29, "Pd 4d": 17, "the rest": 7}, "states_at_the_fermi_level_per_eV_per_atom_of_its_element": {"Pd 4d": 0.16, "Au 5d": 0.14, "F 2p": 0.03}}, "ground_state": {"method": "r²SCAN", "program": "our DFT code", "energy_above_hull_meV_per_atom": 125, "magnetic_order": "none"}, "notes_on_the_results": {"notes": ["Within 1.5 eV of the Fermi level the density of states, per eV and atom and averaged over about 0.1 eV, is highest (1.54) at the lower end of that range. Unaveraged, it is under 0.002, as in a gap or a very light band, from about −0.93 to −0.57 eV.", "The remaining notes are on the crystal's structure and ground state.", "The crystal's relaxation moved far from the starting structure.", "The ground state's bands, in r²SCAN, touch or overlap only slightly, and that functional can close a real gap."]}, "run_times": {"this_property": ["Our DFT code, r²SCAN single point with density of states (26 atoms, 6×6×6 k-mesh, 11×11×11 k-mesh for the density of states): 5.2 min on 16 vCPUs (AMD EPYC)."]}}